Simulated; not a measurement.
{"formula": "Ag2HgSnSeS3", "space_group": "Cm", "property": "spin–orbit splittings at the band edges", "method": {"name": "r²SCAN with spin–orbit coupling", "program": "dft", "known_error": "In our tests on 11 semiconductors with no atom heavier than tellurium, r²SCAN's split-off energies were typically 5% under the measured ones (in Carrier and Wei, arXiv:cond-mat/0403409), while its gaps are usually too narrow, and its spin splittings have had only one test against measurement (Sakano et al., arXiv:1205.3005)."}, "notes": ["The bands, and so the gap, were made self-consistent with spin–orbit coupling, with no atom moved.", "Coordinates of k are in the reciprocal axes of the conventional cell.", "The remaining notes are on the crystal's structure and ground state.", "The ground state's two gaps alone don't show whether spin–orbit coupling has inverted the bands.", "r²SCAN+rVV10 puts Cu's and Ag's filled d levels too high, so such a compound's gap is typically 0.6 to 1.1 eV too narrow, and can close."], "caution": "Some of these results are doubtful; see the notes after them.", "values": {"r²SCAN_gap_without_the_coupling_eV": 0.22, "r²SCAN_gap_with_the_coupling_eV": 0.22, "valence_top_at": "near k = (0.07, 0, −0.03)", "conduction_bottom_at": "near k = (0.01, 0, 0)", "valence_spin_splitting_meV": 7, "valence_spin_splitting_coefficient_α_eV_Å": 0.45, "conduction_spin_splitting_meV": 4, "conduction_spin_splitting_coefficient_α_eV_Å": 0.52}, "structure": {"cell": {"a": 8.246, "b": 8.095, "c": 7.248, "beta": 124.23}, "sites": [["Ag", "4b", 0, 0.2254, 0], ["Hg", "2a", 0.466, 0, 0.4846], ["Sn", "2a", 0.9735, 0, 0.4836], ["Se", "2a", 0.3462, 0, 0.7523], ["S", "2a", 0.8483, 0, 0.7147], ["S", "4b", 0.3643, 0.2616, 0.2386]], "relaxed_in": "r²SCAN+rVV10", "starting_structure": "a calculated one from the Open Quantum Materials Database"}, "ground_state": {"method": "r²SCAN+rVV10", "program": "dft", "energy_above_hull_meV_per_atom": 31, "magnetic_order": "none"}, "notes_on_the_results": {"notes": ["r²SCAN's gap with the coupling, 0.22 eV, is well under HSE06's with spin–orbit coupling, 0.80, which can make the spin splittings many times too large.", "Without the coupling, the valence edge at Γ has three levels within 286 meV. With it, the second pair of levels there lies 79 meV lower than the first, and the third 283 meV lower. The closest fit to one threefold level has a split-off energy of under 1 meV. That doesn't count as a value, since unrelated levels can fit so small an energy by chance.", "Without the coupling, the conduction edge isn't a threefold level that lies clear of the other bands, so it gets no split-off energy.", "Spins at the valence edge: the band's two branches lie 6.8 meV apart. The edge lies 0.052 Å⁻¹ from Γ, where time reversal makes them meet, and 2.0 meV higher than the band there. Near Γ they part by 2αk, with a linear coefficient α of 0.45 eV Å along [0 1 0], 0.06 roughly along [1 0 0], and next to nothing at right angles to both. The spins keep mostly to one axis, roughly along [1 0 0]. Their component along it makes up 98% of their squared length, with each direction of k weighted by its splitting squared.", "Spins at the conduction edge: the band's two branches lie 4.1 meV apart. The edge lies 0.004 Å⁻¹ from Γ, where time reversal makes them meet, and 1.0 meV lower than the band there. Near Γ they part by 2αk, with a linear coefficient α of 0.52 eV Å along [1 0 0], 0.37 along [0 1 0], and next to nothing at right angles to both. The spins circle round the point at right angles to k, in Rashba's pattern. Their component along any one axis makes up at most 67% of their squared length, with each direction of k weighted by its splitting squared."]}, "run_times": {"this_property": ["r²SCAN single point, 2 runs (8 atoms): 7 s (60 k-points) and 13 s (200 k-points) on 4 vCPUs (AMD EPYC).", "r²SCAN single point with band energies (8 atoms, 128 k-points, bands at 172 k-points): 13 s on 16 vCPUs (AMD EPYC).", "r²SCAN single point with band energies (8 atoms, 128 k-points, bands at 5 k-points): 14 s on 4 vCPUs (AMD EPYC).", "r²SCAN+SOC single point with band energies (8 atoms, 75 k-points, with a search for the band edges): 2.1 min on 16 vCPUs (AMD EPYC).", "Together these used 40 vCPU-minutes."]}}